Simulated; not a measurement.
{"formula": "Zn3Cr4(PO4)6", "space_group": "P-1", "property": "Bader charges", "method": {"name": "r²SCAN+U (U = 1 eV on Cr), with Bader's analysis of the density", "program": "our DFT code", "known_error": "In our tests on over 100 crystals, our DFT code's and VASP's mean charges of an element differed by 0.01 e in the median, and by about 0.3 e at most, in perchlorates, where our DFT code's match a calculation with all the electrons."}, "notes": ["Sites are numbered by element in the order of the structure's list, and are given only where an element's atoms differ by 0.05 e or more.", "A Bader charge is not an oxidation state: in a salt it's usually smaller, and in an alloy it also counts how the atoms share the space.", "Our own script averages the atoms' charges, and gives any maximum of the density on a bond between two like atoms of a non-metal or metalloid to those atoms.", "The remaining notes are on the crystal's structure and ground state.", "In our tests on oxides, the gap in r²SCAN with a U missed measured ones by 0.5 eV on average, and was about as often too wide as too narrow.", "r²SCAN+U can choose the wrong magnetic order, or give one to a crystal that really has none."], "values": {"mean_charges_e": {"Zn": 1.45, "Cr": 1.99, "P": 3.89, "O": -1.49}, "charges_of_unlike_sites_e": {"Zn1": 1.49, "Zn2": 1.43, "O1": -1.49, "O2": -1.47, "O3": -1.48, "O4": -1.52, "O5": -1.48, "O6": -1.48, "O7": -1.49, "O8": -1.49, "O9": -1.47, "O10": -1.48, "O11": -1.49, "O12": -1.47}, "mean_basin_volumes_Å3": {"Zn": 9.7, "Cr": 7.7, "P": 2.7, "O": 13.3}}, "structure": {"cell": {"a": 6.293, "b": 7.837, "c": 9.277, "alpha": 105.43, "beta": 108.04, "gamma": 101.44}, "sites": [["Zn", "1a", 0, 0, 0], ["Zn", "2i", 0.2907, 0.8138, 0.2951], ["Cr", "2i", 0.0489, 0.7149, 0.5228], ["Cr", "2i", 0.3819, 0.4582, 0.1089], ["P", "2i", 0.0939, 0.5977, 0.8342], ["P", "2i", 0.2247, 0.1468, 0.7654], ["P", "2i", 0.3942, 0.2347, 0.3679], ["O", "2i", 0.0132, 0.187, 0.6554], ["O", "2i", 0.0718, 0.549, 0.6552], ["O", "2i", 0.1204, 0.5333, 0.1589], ["O", "2i", 0.1177, 0.7952, 0.9165], ["O", "2i", 0.2092, 0.9457, 0.702], ["O", "2i", 0.2234, 0.2003, 0.9393], ["O", "2i", 0.2472, 0.2865, 0.4642], ["O", "2i", 0.2745, 0.0356, 0.2397], ["O", "2i", 0.3151, 0.5445, 0.9194], ["O", "2i", 0.3677, 0.7564, 0.5051], ["O", "2i", 0.4473, 0.368, 0.2826], ["O", "2i", 0.4552, 0.2678, 0.7683]], "relaxed_in": "r²SCAN+U (U = 1 eV on Cr)", "starting_structure": "a calculated one from the Open Quantum Materials Database"}, "ground_state": {"method": "r²SCAN+U", "program": "our DFT code", "energy_above_hull_meV_per_atom": 0, "magnetic_order": "antiferromagnetic"}, "run_times": {"this_property": ["Our DFT code, r²SCAN+U single point with Bader charges (74 atoms, 48 k-points, spin-polarised): 2.9 min on 16 vCPUs (AMD EPYC)."]}}